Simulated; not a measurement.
{"formula": "Sr2ZnS3", "space_group": "Pnma", "property": "self-trapping of a carrier as a small polaron", "of": {"carrier": "electron"}, "method": {"name": "r²SCAN supercell at one k-point, searched from several distortions in PBEsol, with the carrier's self-interaction avoided by taking its energy from an orbital of the distorted, neutral cell and its forces from a run with a twentieth of it, and corrected for the cell's size", "program": "VASP 6.6.1, with our DFT code for the permittivities, and pydefect 0.10.1 for the correction", "known_error": "In 34 cases in oxides and halides, of which only three were free holes, it agreed with measurement on whether a carrier traps itself."}, "notes": ["A starting distortion around a single atom was calculated for Zn and Sr, and for no other element.", "Only a few of the crystal's bonds and sites were distorted, so a trap elsewhere isn't ruled out.", "The remaining notes are on the crystal's structure and ground state.", "The gap in r²SCAN is typically 20 to 30% too narrow, by our tests."], "values": {"trapping_energy_eV": 0.0}, "structure": {"cell": {"a": 8.481, "b": 4.072, "c": 16.438}, "sites": [["Sr", "4c", 0.0804, 0.25, 0.2149], ["Sr", "4c", 0.2424, 0.25, 0.9579], ["Zn", "4c", 0.128, 0.25, 0.6338], ["S", "4c", 0.0061, 0.25, 0.4006], ["S", "4c", 0.1812, 0.25, 0.7737], ["S", "4c", 0.3737, 0.25, 0.5719]], "relaxed_in": "r²SCAN", "starting_structure": "a calculated one from the Materials Project"}, "ground_state": {"method": "r²SCAN", "program": "our DFT code", "energy_above_hull_meV_per_atom": 36, "magnetic_order": "none"}, "notes_on_the_results": {"notes": ["The supercell has 96 atoms, and its images lie 11.8 Å apart. In that cell, at one mean-value k-point, away from Γ, VASP relaxed four starting distortions with PBEsol, and then with r²SCAN the lowest that stayed localised and the likeliest that didn't. In r²SCAN, at that k-point, the undistorted cell's lowest empty orbital is 47% on Sr, 34% on Zn and 19% on S, counting only what lies within spheres about the atoms, which would miss much of it if it is s-like.", "No self-trapped electron was found. Held on a single Zn (one with 4 S neighbours), it costs 0.15 eV more than a free electron at the conduction-band bottom, and is on the verge of spreading out. So the trapping energy is given as 0. A large polaron, wider than the cell, isn't ruled out."]}, "run_times": {"this_property": ["Our DFT code, r²SCAN single point (24 atoms, 16 k-points): 11 s on 4 vCPUs (AMD EPYC 9R45).", "Our DFT code, r²SCAN DFPT Γ-point phonons, permittivity and Born charges with their ground state (24 atoms, 30 k-points, further k-points of its own for the field's response): 2.3 min on 16 vCPUs (AMD EPYC).", "pydefect, finite-size charge corrections, 4 runs: 3 to 6 s each on 4 vCPUs (Intel Xeon), summing to 19 s."]}}